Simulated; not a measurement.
{"formula": "C18H18O4", "space_group": "P-1", "property": "Bader charges", "method": {"name": "r²SCAN+rVV10, with Bader's analysis of the density", "program": "our DFT code", "known_error": "In our tests on over 100 crystals, our DFT code's and VASP's mean charges of an element differed by 0.01 e in the median, and by about 0.3 e at most, in perchlorates, where our DFT code's match a calculation with all the electrons."}, "notes": ["Sites are numbered by element in the order of the structure's list, and are given only where an element's atoms differ by 0.05 e or more.", "A Bader charge is not an oxidation state: in a salt it's usually smaller, and in an alloy it also counts how the atoms share the space.", "Our own script averages the atoms' charges, and gives any maximum of the density on a bond between two like atoms of a non-metal or metalloid to those atoms.", "The remaining notes are on the crystal's structure and ground state.", "In a crystal of molecules, the gap in r²SCAN+rVV10 was typically 35 to 45% narrower than by G₀W₀ in our tests."], "values": {"mean_charges_e": {"C": 0.21, "H": 0.06, "O": -1.18}, "charges_of_unlike_sites_e": {"C1": -0.03, "C2": -0.03, "C3": -0.05, "C4": -0.02, "C5": -0.01, "C6": 0.54, "C7": 0.98, "C8": 0.44, "C9": 0.03, "H1": 0.06, "H2": 0.08, "H3": 0.04, "H4": 0.05, "H5": 0.01, "H6": 0.1, "H7": 0.07, "H8": 0.04, "H9": 0.06}, "mean_basin_volumes_Å3": {"C": 9.8, "H": 6.1, "O": 16.4}}, "structure": {"cell": {"a": 4.322, "b": 7.912, "c": 10.866, "alpha": 74.58, "beta": 86.18, "gamma": 81.06}, "sites": [["C", "2i", 0.054, 0.2783, 0.2021], ["C", "2i", 0.0496, 0.5707, 0.3006], ["C", "2i", 0.1017, 0.5706, 0.6336], ["C", "2i", 0.0986, 0.719, 0.6803], ["C", "2i", 0.2034, 0.4168, 0.135], ["C", "2i", 0.2052, 0.5634, 0.1846], ["C", "2i", 0.2486, 0.8687, 0.6075], ["C", "2i", 0.3953, 0.8391, 0.1616], ["C", "2i", 0.4171, 0.0413, 0.9369], ["H", "2i", 0.0518, 0.1646, 0.1648], ["H", "2i", 0.0415, 0.6855, 0.3378], ["H", "2i", 0.1626, 0.9065, 0.1795], ["H", "2i", 0.2249, 0.5659, 0.5439], ["H", "2i", 0.1923, 0.1181, 0.9541], ["H", "2i", 0.3219, 0.4146, 0.0444], ["H", "2i", 0.3738, 0.8522, 0.5181], ["H", "2i", 0.3666, 0.9377, 0.8949], ["H", "2i", 0.5157, 0.7914, 0.2523], ["O", "2i", 0.2409, 1.007, 0.6389], ["O", "2i", 0.3621, 0.6909, 0.1128]], "relaxed_in": "r²SCAN+rVV10", "starting_structure": "a measured one from the Crystallography Open Database"}, "ground_state": {"method": "r²SCAN+rVV10", "program": "our DFT code", "energy_above_hull_meV_per_atom": 203, "magnetic_order": "none"}, "notes_on_the_results": {"notes": ["The remaining notes are on the crystal's structure and ground state.", "Its volume ends 6% smaller than in the measured structure from which it began. The calculation leaves out thermal and zero-point expansion."]}, "run_times": {"this_property": ["Our DFT code, r²SCAN+rVV10 single point with Bader charges (40 atoms, 135 k-points): 32 s on 16 vCPUs (Intel Xeon)."]}}